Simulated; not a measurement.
{"formula": "PaI2Br", "space_group": "Imm2", "property": "a calculation that gave no result", "of": {"calculation": "a calculation of field gradients", "settings": {"element": "Br", "spin_orbit": false}}, "method": {"name": "a calculation of field gradients, for the crystal as relaxed in r²SCAN+rVV10", "program": "dft"}, "notes": ["The remaining notes are on the crystal's structure and ground state.", "Few compounds of Pa have been made, so a missing competing phase is likelier than usual.", "A partly filled 5f shell has several states in r²SCAN, and a calculation can end in one that is up to 0.1 eV per atom above the lowest, with another gap and another ranking of the magnetic orders.", "r²SCAN puts the filled 5f levels of protactinium too high and the empty ones too low, so the real gap may be much wider than r²SCAN's, as it was by 1.5 to 2 eV in our tests of three dioxides.", "The ground state's two gaps alone don't show whether spin–orbit coupling has inverted the bands.", "With spin–orbit coupling a gap in r²SCAN+rVV10 is usually too narrow, unless the bands are inverted, so it needn't be nearer the real one than the gap without.", "r²SCAN+rVV10 can choose the wrong magnetic order, or give one to a crystal that really has none."], "caution": "The crystal's structure or ground state is in some doubt; see the notes after the results.", "structure": {"cell": {"a": 3.914, "b": 11.015, "c": 6.959}, "sites": [["Pa", "2a", 0, 0, 0], ["I", "4d", 0, 0.3144, 0.3083], ["Br", "2b", 0, 0.5, 0.8109]], "relaxed_in": "r²SCAN+rVV10", "starting_structure": "a calculated one from the Alexandria database"}, "ground_state": {"method": "r²SCAN+rVV10", "program": "dft", "energy_above_hull_meV_per_atom": 37, "magnetic_order": "antiferromagnetic"}, "notes_on_the_results": {"notes": ["The electrons settled in another state when they were calculated again.", "The remaining notes are on the crystal's structure and ground state.", "The ground state's moments on protactinium are the spins alone, without the orbital moments that spin–orbit coupling brings. The real moments on protactinium, and their order, may be quite different, or they may vanish."]}, "run_times": {"this_calculation": ["r²SCAN+rVV10 single point with electric field gradients, 3 runs (8 atoms, 144 k-points, spin-polarised): 37 to 60 s each on 16 vCPUs (Intel Xeon), summing to 2.6 min."]}}